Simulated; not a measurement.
{"material": "amorphous Ge₂₂Se₇₈", "family": "selector and phase-change alloys", "design": {"base": "Se", "second": "Ge", "second_percent": 22, "third": null, "third_percent": 0, "fourth": null, "fourth_percent": 0}, "nominal_atomic_percent": {"Ge": 22.0, "Se": 78.0}, "method": "One cell of this glass, which learned potentials quenched from the melt and DFT then relaxed. One cell's values scatter about the glass's. The melts were cooled under a load, which was chosen to bring six trial glasses near their measured densities. So fast a quench leaves more disorder than a real glass has, and the composition may really crystallise or unmix. VASP then calculated the cells in r²SCAN+rVV10 at one k-point, without spin. A cell counts as relaxed if no force is over 0.15 eV/Å. A learned potential proposes how the ions follow a strain or a field, and directions in which it slides are pinned. That can leave one cell's modulus a fifth too high. The moduli are Voigt's averages, an upper bound. Neighbours are counted within 0.4 Å of the sum of their covalent radii but not across four-membered rings, and their means are over the atoms. The mean bond length averages each kind of bond's median. The formation energy is from the elements' crystals and molecules, whose runs had their own cutoff and k-meshes, with no correction. The electrons' responses are plain r²SCAN's. The spectrum is of independent electrons on a finer mesh, with the empty bands raised by HSE06's shift. Tauc's line is fitted where α is 100,000 to 400,000 per cm. The index is at 1550 nm, from that spectrum alone. The index leaves out the defects' absorption, below the Tauc gap or under 0.25 eV in r²SCAN. A nearly gapless cell's index can be a fifth from the others'.", "check_against_measurements": {"summary": "Against measurements on chalcogenide films and glasses, this method's mean error, and its root-mean-square error in a change, were: density 3% low and 4% (32 cases, and 1 with no value); Young's modulus 14% low and 20% (32 cases); index 7% high and 11% (18 cases); dielectric constant κ 4% high and 24% (8 cases, and 2 with no value); Tauc gap 22% low and 29% (27 cases). Over amorphous materials of all sorts, they were 1% high and 2% for 50 bond lengths, and 1% high and 13% for 53 coordination numbers. Between like materials the Tauc gap did no better than predicting no change. There were too few cases to judge dielectric constant κ. No formation energy or thermal conductivity was compared.", "properties": {"density": {"bar": "met", "least_change_taken_as_resolved": "10%"}, "Young's modulus": {"bar": "missed, with an error in a change of 20%, against a bar of 13% and 44% for predicting no change", "least_change_taken_as_resolved": "22%"}, "refractive index": {"bar": "missed, with an error in a change of 11%, against a bar of 3.5% and 22% for predicting no change", "least_change_taken_as_resolved": "13%"}, "mean bond length": {"bar": "missed, with an error in a change of 2.7% among films, against a bar of 2% and 22% for predicting no change", "least_change_taken_as_resolved": "4%"}, "mean coordination number": {"bar": "missed, with an error in a change of 13% (15% among films), against a bar of 10% and 69% for predicting no change", "least_change_taken_as_resolved": "17%"}}, "failed": {"Tauc gap, between like materials": "an error in a change of 29%, against a bar of 9% and 24% for predicting no change"}}, "atoms_in_the_cell": {"Ge": 22, "Se": 78}, "density_g_per_cm3": 4.205, "youngs_modulus_gpa": 15.491, "mean_coordination": 2.44, "mean_bond_length_angstrom": 2.376, "formation_energy_ev_per_atom": -0.117, "bulk_modulus_gpa": 11.591, "shear_modulus_gpa": 6.064, "failures": [], "structure_from_the_learned_potential": {"cubic_cell_side_angstrom": 14.478, "positions_angstrom": {"Ge": [[5.49, 12.797, 8.498], [11.446, 13.474, 0.914], [11.775, 7.325, 12.734], [5.092, 4.537, 8.967], [1.817, 6.797, 3.542], [9.131, 9.197, 11.749], [8.911, 12.479, 3.695], [13.952, 1.538, 1.325], [8.749, 8.654, 6.2], [14.334, 0.743, 7.555], [11.026, 2.441, 14.001], [3.142, 6.538, 11.29], [12.199, 10.132, 5.983], [12.211, 10.935, 12.784], [14.077, 7.816, 6.419], [6.281, 10.349, 10.122], [3.566, 0.376, 12.529], [3.726, 4.455, 5.51], [5.925, 13.845, 4.863], [3.338, 7.423, 0.244], [0.245, 3.681, 4.257], [3.227, 1.048, 8.96]], "Se": [[3.177, 8.499, 12.611], [4.128, 11.291, 9.764], [0.421, 12.396, 5.394], [1.247, 11.495, 12.332], [9.945, 14.308, 2.586], [1.215, 2.051, 2.884], [6.947, 14.11, 13.665], [9.942, 10.373, 3.213], [14.398, 6.944, 9.744], [1.639, 10.866, 0.076], [2.679, 13.063, 2.839], [1.9, 8.448, 1.839], [13.745, 12.732, 12.431], [12.682, 5.532, 14.013], [12.495, 8.156, 4.693], [7.255, 3.549, 8.547], [7.819, 0.533, 5.653], [3.785, 5.481, 3.383], [8.32, 8.844, 3.86], [8.607, 2.081, 11.646], [11.911, 2.714, 1.722], [6.346, 8.266, 8.93], [7.17, 4.505, 3.302], [2.846, 5.086, 14.474], [5.168, 13.06, 12.517], [6.033, 0.492, 1.112], [5.115, 2.63, 0.381], [9.606, 6.538, 6.916], [6.65, 6.049, 0.035], [2.083, 0.192, 14.366], [10.999, 11.22, 0.351], [1.552, 3.956, 6.224], [5.52, 7.87, 1.086], [3.036, 3.38, 9.358], [4.799, 2.419, 12.569], [8.595, 4.095, 10.349], [2.133, 0.304, 6.989], [13.625, 5.914, 7.8], [10.628, 10.891, 10.995], [6.517, 9.174, 6.781], [6.591, 12.37, 3.109], [9.101, 7.528, 10.02], [10.98, 0.15, 13.349], [13.517, 8.938, 12.855], [5.396, 2.77, 5.452], [2.046, 0.052, 10.733], [13.757, 9.756, 7.727], [10.103, 10.403, 7.078], [3.544, 11.968, 0.988], [12.049, 14.38, 10.154], [8.729, 3.107, 13.754], [7.633, 12.063, 9.207], [13.936, 2.611, 8.986], [1.984, 11.19, 4.196], [1.849, 7.958, 5.617], [12.441, 3.717, 12.542], [9.115, 3.737, 4.329], [11.676, 1.961, 9.123], [12.732, 11.998, 4.586], [8.964, 12.955, 6.041], [12.95, 0.861, 5.596], [9.803, 8.137, 13.748], [0.439, 1.816, 13.645], [13.658, 13.693, 1.719], [8.339, 5.675, 1.529], [5.528, 0.608, 9.018], [6.925, 9.859, 12.337], [13.419, 13.252, 8.574], [14.275, 5.67, 3.065], [11.299, 6.636, 10.518], [5.389, 5.796, 10.985], [10.324, 5.684, 4.849], [4.471, 1.075, 4.029], [12.638, 3.143, 5.283], [1.645, 5.122, 12.464], [4.776, 12.346, 6.303], [4.836, 5.918, 7.019], [2.258, 7.144, 9.197]]}}, "structure_relaxed_by_dft": {"cubic_cell_side_angstrom": 14.523, "positions_angstrom": {"Ge": [[5.464, 12.758, 8.487], [11.429, 13.611, 0.941], [11.832, 7.401, 12.814], [5.184, 4.458, 8.995], [1.927, 6.885, 3.581], [9.178, 9.278, 11.831], [8.882, 12.435, 3.681], [13.955, 1.603, 1.313], [8.726, 8.636, 6.223], [14.384, 0.782, 7.631], [10.992, 2.538, 14.064], [3.227, 6.398, 11.337], [12.218, 10.126, 5.927], [12.284, 10.984, 12.904], [14.125, 7.824, 6.381], [6.304, 10.357, 10.195], [3.509, 0.418, 12.551], [3.852, 4.472, 5.51], [5.908, 13.862, 4.869], [3.315, 7.394, 0.227], [0.327, 3.714, 4.252], [3.228, 1.019, 8.978]], "Se": [[3.183, 8.412, 12.608], [4.131, 11.236, 9.775], [0.332, 12.409, 5.451], [1.279, 11.57, 12.381], [9.97, 14.32, 2.7], [1.212, 2.048, 2.864], [6.933, 14.164, 13.644], [9.811, 10.284, 3.112], [0.07, 7.1, 9.678], [1.791, 10.941, 0.049], [2.54, 13.207, 2.85], [1.946, 8.515, 1.843], [13.807, 12.781, 12.494], [12.819, 5.568, 13.981], [12.561, 8.171, 4.618], [7.331, 3.409, 8.59], [7.823, 0.45, 5.679], [3.989, 5.694, 3.478], [8.172, 8.836, 3.916], [8.541, 2.156, 11.764], [11.916, 2.785, 1.739], [6.389, 8.262, 9.028], [7.156, 4.403, 3.195], [2.894, 5.05, 0.023], [5.072, 13.111, 12.596], [6.116, 0.467, 1.105], [5.079, 2.584, 0.386], [9.574, 6.513, 6.917], [6.687, 6.117, 14.51], [1.99, 0.225, 14.382], [10.999, 11.352, 0.374], [1.674, 3.926, 6.193], [5.477, 7.853, 1.103], [3.077, 3.362, 9.342], [4.821, 2.408, 12.616], [8.689, 4.084, 10.325], [2.114, 0.291, 7.008], [13.772, 5.944, 7.829], [10.715, 10.952, 11.097], [6.521, 9.187, 6.872], [6.56, 12.396, 3.09], [9.195, 7.598, 10.117], [10.892, 0.235, 13.44], [13.587, 8.991, 13.068], [5.485, 2.744, 5.434], [2.019, 0.023, 10.725], [13.747, 9.741, 7.71], [10.118, 10.374, 7.04], [3.566, 12.214, 1.012], [11.992, 14.424, 10.146], [8.695, 3.24, 13.83], [7.624, 12.058, 9.218], [14.028, 2.604, 9.132], [1.91, 11.295, 4.182], [1.866, 8.067, 5.638], [12.395, 3.769, 12.534], [9.091, 3.73, 4.306], [11.747, 2.014, 9.222], [12.688, 12.05, 4.596], [8.948, 12.876, 6.036], [13.015, 0.938, 5.667], [9.848, 8.199, 13.828], [0.349, 1.859, 13.648], [13.649, 13.805, 1.733], [8.338, 5.73, 1.529], [5.524, 0.527, 9.008], [6.954, 9.891, 12.422], [13.418, 13.316, 8.578], [14.442, 5.727, 3.076], [11.459, 6.93, 10.519], [5.502, 5.705, 11.023], [10.284, 5.687, 4.831], [4.448, 1.061, 4.059], [12.77, 3.229, 5.326], [1.752, 4.956, 12.5], [4.756, 12.322, 6.287], [4.963, 5.885, 7.064], [2.411, 6.98, 9.2]]}}, "run_times": ["melt and quench on a learned NEP in LAMMPS, and an anneal on PET-MAD-S 1.6, 6 runs (100 atoms): 655 to 1,110 s each on 4 vCPUs (AMD EPYC, Intel Xeon).", "r²SCAN+rVV10 relaxation in VASP, 6 runs (100 atoms): 579 to 5,581 s each on 16 vCPUs (AMD EPYC, Intel Xeon).", "r²SCAN response to a field in VASP, 4 runs (100 atoms): 1,027 to 1,499 s each on 16 vCPUs (AMD EPYC, Intel Xeon).", "r²SCAN+rVV10 force constants in VASP, 4 runs (100 atoms): 448 to 564 s each on 16 vCPUs (Intel Xeon).", "r²SCAN+rVV10 elastic constants in VASP, 5 runs (100 atoms): 646 to 881 s each on 16 vCPUs (AMD EPYC, Intel Xeon).", "HSE06 levels in VASP, 4 runs (100 atoms): 151 to 216 s each on 16 vCPUs (AMD EPYC, Intel Xeon).", "r²SCAN optical spectrum in VASP, 4 runs (100 atoms): 406 to 620 s each on 16 vCPUs (AMD EPYC, Intel Xeon)."]}